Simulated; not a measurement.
{"formula": "KNiCl3", "space_group": "P6_3cm", "property": "spontaneous polarisation and its reversal", "method": {"name": "r²SCAN+U (U = 2.4 eV on Ni), by the Berry phase along a path from a relaxed non-polar structure, at 0 K", "program": "The DFT code, with our own scripts for that structure, the path, the branch and the barrier", "known_error": "In our tests on 22 ferroelectric phases, the polarisation at 0 K was typically 28% from the one measured at finite temperature and usually too high, by half or more in all five with barriers under 5 meV per atom. At worst it was 6.6 times the measured one in SrBi₂Ta₂O₉ and 3.5 times in Sn₂P₂S₆, or 1.9 and 2.3 times other published values, which we took up only after seeing those misses. No measurement tests the barrier or the field."}, "notes": ["The polarisation is the change from the reference, a non-polar structure halfway to the reversed crystal, on the one branch that the Berry phase follows over 7 points of a path from there to the crystal, which are interpolated and not relaxed. It is the charge that this route carries, and one that moves other atoms, or turns whole molecules, can give another size or the opposite sign.", "The reference was relaxed with its symmetry held, and is given with its own axes, origin and order of sites.", "The shifts of the crystal's sites run from the reference to the crystal, and are measured from the mean of the Cl atoms.", "Of six far references that were found, DFT was given only the two that a learned potential, PET-OMat, chose after relaxing each itself. No value here is the potential's.", "References were sought only in the crystal's primitive cell. An antipolar order that needs a larger cell wasn't tried, and could lie far lower, even below the crystal.", "The remaining notes are on the crystal's structure and ground state.", "In our tests on five chlorides and bromides, the gap in r²SCAN with a U was up to 1.5 eV too narrow.", "r²SCAN+U can choose the wrong magnetic order, or give one to a crystal that really has none."], "caution": "Some of these results are doubtful; see the notes after them.", "structure": {"cell": {"a": 11.813, "c": 5.988}, "sites": [["K", "6c", 0.3355, 0, 0], ["Ni", "2a", 0, 0, 0.1587], ["Ni", "4b", "1/3", "2/3", 0.3157], ["Cl", "6c", 0.1604, 0, 0.4058], ["Cl", "12d", 0.1737, 0.5056, 0.5677]], "relaxed_in": "r²SCAN+U (U = 2.4 eV on Ni)", "starting_structure": "a measured one from the Crystallography Open Database"}, "values": {"spontaneous_polarisation_μC_per_cm2": 1.4, "switching_barrier_upper_bound_meV_per_atom": 0.3, "polar_well_depth_upper_bound_meV_per_atom": 0.3, "ideal_switching_field_upper_bound_MV_per_cm": null, "its_components_along_the_axes_μC_per_cm2": {"c": -1.4}, "quanta_between_branches_μC_per_cm2": {"c": 13.3}, "shifts_along_the_polarisation_Å": {"K": 0.08, "Ni1": 0.13, "Ni2": -0.06, "Cl1": 0.14, "Cl2": -0.07}, "reference_band_gap_eV": 3.4, "reference_energy_above_the_crystal_meV_per_atom": 0.3, "reference_structure": {"space_group": "P-3c1", "cell": {"a": 11.832, "c": 5.956}, "sites": [["K", "6f", 0.3304, 0, 0.25], ["Ni", "2b", 0, 0, 0], ["Ni", "4d", "1/3", "2/3", 0.0829], ["Cl", "6f", 0.8393, 0, 0.25], ["Cl", "12g", 0.1724, 0.5068, 0.8354]]}}, "ground_state": {"method": "r²SCAN+U", "program": "dft", "energy_above_hull_meV_per_atom": 0, "magnetic_order": "antiferromagnetic"}, "notes_on_the_results": {"notes": ["The energy hardly changes along the path, so the calculation can't tell whether the crystal is polar at all.", "No switching field is given, since the path doesn't rise clearly above the crystal.", "The path has a gap at every point that was calculated.", "Another reference, in space group P-3c1, lies 88.3 meV per atom above the crystal. Its unrelaxed path's barrier is 88.3 meV per atom. By that route the polarisation would be 14.7 μC/cm² along −c, since other atoms end in other places, and so more or less charge is carried across the crystal.", "The search went on to far references, which take a large shear, or a shift of over 1.2 Å for some atom or 0.56 Å as a root mean square. Their paths' values are printed only for comparison, since a real crystal may well not switch by so long a route.", "A far one, in space group P321, lies 223 meV per atom above the crystal. Its unrelaxed path's barrier is 235 meV per atom, and it carries 5.2 μC/cm².", "A far one, in space group P-3c1, lies 0.3 meV per atom above the crystal. It gives no polarisation, since the moments change on the way to it.", "The remaining notes are on the crystal's structure and ground state.", "In rougher runs, whose k-points may differ, another magnetic order lies only 2.3 meV per Ni above the one that is given, and has a gap in r²SCAN+U that is about 0.3 eV narrower."]}, "run_times": {"this_property": ["r²SCAN+U relaxation, 5 runs (30 atoms, 16 k-points, spin-polarised): from 25 s (4 steps) to 2.0 min (14 steps) on 16 vCPUs (AMD EPYC), summing to 4.9 min.", "r²SCAN+U single point, 4 runs (30 atoms, spin-polarised): from 38 s to 64 s (both of those: 45 k-points) on 16 vCPUs (AMD EPYC), summing to 3.1 min.", "r²SCAN+U single point with band energies, 9 runs (30 atoms, spin-polarised): from 49 s (45 k-points, bands at 6 k-points) to 2.5 min (45 k-points, bands at 39 k-points) on 16 vCPUs (AMD EPYC), summing to 11 min.", "r²SCAN+U single point with Berry-phase polarisation, 33 runs (30 atoms, 45 k-points, spin-polarised): 20 to 82 s each on 16 vCPUs (AMD EPYC), summing to 25 min.", "The learned potential PET-OMat, screening of polarisation-switching paths (30 atoms, 6 paths): 32 s on 4 vCPUs (AMD EPYC).", "Together these used 12 vCPU-hours."]}}